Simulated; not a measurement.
{"formula": "Sr2Si2O5(OH)2·H2O", "space_group": "Fdd2", "property": "band gap", "method": {"name": "HSE06, without phonons or spin–orbit coupling, but for the values that name the coupling", "program": "dft"}, "structure": {"cell": {"a": 11.617, "b": 20.49, "c": 6.151}, "sites": [["Sr", "16b", 0.0833, 0.1761, 0], ["H", "16b", 0.0144, 0.3236, 0.9739], ["H", "16b", 0.0433, 0.0291, 0.0808], ["Si", "16b", 0.0826, 0.0658, 0.4941], ["O", "8a", 0, 0, 0.5068], ["O", "8a", 0, 0, 0.9808], ["O", "16b", 0.0253, 0.1228, 0.6369], ["O", "16b", 0.0442, 0.2916, 0.8597], ["O", "16b", 0.1123, 0.0834, 0.2473]], "relaxed_in": "r²SCAN", "starting_structure": "a guess, made by putting other elements into another crystal's structure, and relaxing or resizing it with learned potentials"}, "values": {"band_gap_eV": 6.8, "gap_type": "direct", "valence_top_at": "Γ", "conduction_bottom_at": "Γ", "least_direct_gap_eV": 6.8, "band_gap_with_spin_orbit_eV": 6.8}, "ground_state": {"method": "r²SCAN", "program": "dft", "energy_above_hull_meV_per_atom": 0, "band_gap_eV": 5.69, "magnetic_order": "none"}, "notes_on_the_results": {"notes": ["Spin–orbit coupling doesn't change the gap in r²SCAN on this structure, and so is taken not to change HSE06's."], "on_the_method": {"known_error": "In our tests on 19 crystals other than halides to which it gave over 6 eV, HSE06 missed the measured gap, mostly an edge of absorption, by 0.65 eV on average, and was usually too narrow."}}, "run_times": {"this_property": ["HSE06 single point with band energies (32 atoms, 12 k-points, bands at 3 k-points): 24 s on 16 vCPUs (AMD EPYC).", "r²SCAN+SOC single point with band energies (32 atoms, 32 k-points, with a search for the band edges over many further k-points): 58 s on 16 vCPUs (AMD EPYC).", "Together these used 22 vCPU-minutes.", "Of these, the runs added for a study of the band edges with spin–orbit coupling (methods run: r²SCAN+SOC) used 15 vCPU-minutes.", "A calculation may also rest on runs that weren't added for it."]}}